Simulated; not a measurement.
{"formula": "LaIrIn", "space_group": "P-62m", "property": "vacancy", "of": {"defect": "Ir vacancy", "site": ["Ir", "2d", "1/3", "2/3", 0.5], "charge": 0}, "method": {"name": "r²SCAN supercell, relaxed in a fixed cell", "program": "dft", "known_error": "In 25 pure metals the vacancy's energy was 0.3 eV from the measured one on average and up to 1.1 eV off; no alloy or metallic compound was checked, and of magnetic compounds only two oxides, whose O vacancies were 0.3 and 0.9 eV too high."}, "notes": ["It is in a supercell of 54 atoms that repeats every 11.3 Å.", "In the compound the chemical potential of Ir is at most its element's, and wherever it is lower, the vacancy costs less by as much.", "An element's sites are numbered in the order in which the structure lists them.", "The values leave out spin–orbit coupling."], "values": {"formation_energy_with_its_atom_put_in_its_element_eV": 1.07, "the_same_with_no_atom_moved_eV": 1.24, "element_as": "fcc Ir (space group Fm-3m)", "change_of_net_moment_muB": 0.0}, "structure": {"cell": {"a": 7.61, "c": 4.175}, "sites": [["La", "3f", 0.4141, 0, 0], ["Ir", "1a", 0, 0, 0], ["Ir", "2d", "1/3", "2/3", 0.5], ["In", "3g", 0.7554, 0, 0.5]], "relaxed_in": "r²SCAN", "starting_structure": "a calculated one from the Alexandria database"}, "ground_state": {"method": "r²SCAN", "program": "dft", "energy_above_hull_meV_per_atom": 0, "magnetic_order": "none"}, "notes_on_the_results": {"notes": ["Of the sites that DFT relaxed, the cheapest is Ir2.", "Relaxing moves the nearest atoms: 3 In by 0.06 Å outwards; 6 La by 0.07 Å outwards.", "A learned potential (PET-OMat) gave DFT its first guesses, and found no other low minimum by pushing the atoms around this vacancy. Also relaxed: Ir1, 0.39 eV higher (its largest move is Ir's 0.13 Å). That comparison is only on the relaxation's coarser k-points."]}, "run_times": {"this_property": ["The learned potential PET-OMat, relaxations of a supercell with a vacancy (53 atoms, 2 defect positions): 26 s on 16 vCPUs (AMD EPYC).", "r²SCAN relaxation in a fixed cell, 3 runs (3×3×3 k-mesh, 4 steps): from 47 s (54 atoms) to 52 s (53 atoms) on 16 vCPUs (AMD EPYC), summing to 2.5 min.", "r²SCAN single point, 7 runs (53 atoms): from 19 s (3×3×3 k-mesh) to 2.5 min (5×5×5 k-mesh) on 16 vCPUs, summing to 8.4 min.", "r²SCAN single point, 2 runs (9 atoms): 22 s (162 k-points) and 35 s (750 k-points) on 4 vCPUs.", "Together these used 3.1 vCPU-hours.", "Its runs, timed or not, include those on the perfect crystal, but not any shared ones behind its element's energy."]}}